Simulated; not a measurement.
{"formula": "MnCu3Au2", "space_group": "Fddd", "property": "altermagnetism and spin splitting", "method": {"name": "r²SCAN", "program": "dft", "known_error": "Its classing of a given order agreed with a second analysis for all 137 antiferromagnets in our tests, so it is as sure as the calculated order and structure."}, "notes": ["The values leave out spin–orbit coupling.", "The remaining notes are on the crystal's structure and ground state.", "The crystal's relaxation began in space group C2/c with 12 atoms in the primitive cell, and ended within 0.03 Å of the higher symmetry of space group Fddd.", "r²SCAN can give a metal moments that are too large, or that the real one lacks, and can choose the wrong order."], "structure": {"origin_choice": 2, "cell": {"a": 5.354, "b": 7.871, "c": 16.117}, "sites": [["Mn", "8a", 0.125, 0.125, 0.125], ["Cu", "8b", 0.125, 0.125, 0.625], ["Cu", "16g", 0.125, 0.125, 0.4645], ["Au", "16g", 0.125, 0.125, 0.2983]], "relaxed_in": "r²SCAN", "starting_structure": "a calculated one from the Alexandria database"}, "values": {"is_altermagnet": false, "largest_spin_moment_within_a_sphere_μB": 4.1}, "ground_state": {"method": "r²SCAN", "program": "dft", "energy_above_hull_meV_per_atom": 45, "magnetic_order": "antiferromagnetic"}, "notes_on_the_results": {"notes": ["In the calculated order, spins are opposed in half of the Mn–Mn pairs at 4.68 Å and in none at 4.76 Å. The real crystal's pattern can be another.", "It isn't an altermagnet, since a translation takes one spin's atoms to the other's, which makes the two spins' bands the same at every k-point. None of the orders that were searched is one."]}}